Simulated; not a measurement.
{"formula": "MnAl2Te4", "space_group": "P-42m", "property": "Bader charges", "method": {"name": "r²SCAN+rVV10, with Bader's analysis of the density", "program": "our DFT code", "known_error": "In our tests on over 100 crystals, our DFT code's and VASP's mean charges of an element differed by 0.01 e in the median, and by about 0.3 e at most, in perchlorates, where our DFT code's match a calculation with all the electrons."}, "notes": ["A Bader charge is not an oxidation state: in a salt it's usually smaller, and in an alloy it also counts how the atoms share the space.", "Our own script averages the atoms' charges, and gives any maximum of the density on a bond between two like atoms of a non-metal or metalloid to those atoms.", "The values leave out spin–orbit coupling.", "The remaining notes are on the crystal's structure and ground state.", "Without a U, the gap in r²SCAN+rVV10 of a compound with moments on an open d shell can be several times too narrow.", "r²SCAN+rVV10 can choose the wrong magnetic order, or give one to a crystal that really has none."], "caution": "The crystal's structure or ground state is in some doubt; see the notes after the results.", "structure": {"cell": {"a": 5.929, "c": 6.23}, "sites": [["Mn", "1a", 0, 0, 0], ["Al", "2f", 0.5, 0, 0.5], ["Te", "4n", 0.2685, 0.2685, 0.2437]], "relaxed_in": "r²SCAN+rVV10", "starting_structure": "a calculated one from the Alexandria database"}, "values": {"mean_charges_e": {"Mn": 0.95, "Al": 1.98, "Te": -1.23}, "mean_basin_volumes_Å3": {"Mn": 17.1, "Al": 8.7, "Te": 46.1}}, "ground_state": {"method": "r²SCAN+rVV10", "program": "our DFT code", "energy_above_hull_meV_per_atom": 10, "magnetic_order": "antiferromagnetic"}, "notes_on_the_results": {"notes": ["The remaining notes are on the crystal's structure and ground state.", "The crystal lies 10 meV per atom above another structure of this formula, one built by analogy with a form of MnIn₂Te₄, in space group I-4."]}, "run_times": {"this_property": ["Our DFT code, r²SCAN+rVV10 single point with Bader charges (14 atoms, 96 k-points, spin-polarised): 17 s on 16 vCPUs (AMD EPYC)."]}}